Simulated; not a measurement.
{"formula": "Pb5(PO4)3Cl", "space_group": "P6_3/m", "property": "the electronic and static permittivities, Born charges and optical vibrations at Γ", "method": {"name": "the dielectric response, starting from the crystal as relaxed in r²SCAN+D3", "program": "our DFT code", "run_in": "r²SCAN+D3", "as_run": ["Our DFT code calculated the response to a field and the vibrations at Γ by perturbation theory in r²SCAN+D3, for the relaxed crystal."], "by_quantity": ["birefringence: r²SCAN+D3, of the electrons alone, at long wavelengths; in size", "refractive index: r²SCAN+D3, of the electrons alone, at long wavelengths"], "in_general": "Perturbation theory gives the electronic permittivity and, except in most magnets, the Born charges. Where it can't take the ground state's functional, another stands in. Harmonic vibrations give the ions' part. Against measurements, r²SCAN's electronic permittivity was typically 5% off (HSE06's 2%), at worst 31% high or 66% low, and the top frequency 3%. Across 120 crystals, r²SCAN's static permittivity was typically 4% off below 20, and 21% above. Our DFT code gives the electrons' response and force constants. A repeat uses VASP. Our own scripts take slopes where runs give only forces or Berry phases, impose symmetry and sum rules, find the modes, and apply Gonze and Lee's formulas."}, "notes": ["Our DFT code calculated the response to a field and the vibrations at Γ by perturbation theory in r²SCAN+D3, for the relaxed crystal."], "caution": "Some of these results are doubtful; see the notes after them.", "values": {"electronic_permittivity": 4.13, "static_permittivity": null, "refractive_index": 2.033, "birefringence": 0.002, "lowest_optical_vibration_at_Γ_in_cm⁻¹": -18, "highest_vibration_at_Γ_without_the_longitudinal_shift_in_cm⁻¹": 1083, "highest_vibration_at_Γ_with_the_longitudinal_shift_in_cm⁻¹": 1083}, "structure": {"cell": {"a": 9.975, "c": 7.285}, "sites": [["Pb", "4f", "1/3", "2/3", 0.0046], ["Pb", "6h", 0.254, 0.0063, 0.25], ["P", "6h", 0.4096, 0.3771, 0.25], ["O", "6h", 0.1437, 0.6588, 0.25], ["O", "6h", 0.5263, 0.1165, 0.25], ["O", "12i", 0.0893, 0.3607, 0.5791], ["Cl", "2b", 0, 0, 0]], "relaxed_in": "r²SCAN+D3", "starting_structure": "a measured one from the Crystallography Open Database"}, "notes_on_the_results": {"notes": ["Electronic permittivity ε∞, with the ions held: 4.13 in the plane of a and b and 4.14 along c, with a mean of 4.13. Well below the gap and above the vibrations, the mean gives a refractive index of 2.033, and the birefringence is 0.002, with the higher index for a field along c.", "Born charges in e, as means over directions, with their range over an element's sites: Pb +3.49, P +3.73, O −2.36 to −2.19, Cl −1.83.", "The static permittivity is too unsure to count as a result. A polar vibration, at 18i cm⁻¹, is too near zero to tell whether the crystal would distort, since for such a vibration a real frequency under 22 cm⁻¹ can't be told from an imaginary one. From the electrons and the real vibrations alone, the static permittivity would be 23.3 in the plane of a and b and 31.9 along c, with a mean of 26.2.", "Optical vibrations at Γ, without the longitudinal shift, run from 18i to 1083 cm⁻¹, and number 123. The lowest one's kinetic energy is 61% Pb and 30% O, and the highest one's 55% O and 45% P. With the field that a long polar wave brings, the highest frequency in any direction is 1083 cm⁻¹.", "By site, the lowest vibration's kinetic energy is 45% Pb2, 28% O3 and 16% Pb1."], "on_the_method": {"caveats": ["The static permittivity is too unsure to count as a result. A polar vibration, at 18i cm⁻¹, is too near zero to tell whether the crystal would distort, since for such a vibration a real frequency under 22 cm⁻¹ can't be told from an imaginary one."]}}, "run_times": {"this_calculation": ["Our DFT code, r²SCAN+D3 DFPT Γ-point phonons, permittivity and Born charges with their ground state (42 atoms, 36 k-points, further k-points of its own for the field's response): 2.6 min on 16 vCPUs (AMD EPYC)."]}}